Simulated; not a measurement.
{"formula": "Mg2Pd3Sb2", "space_group": "R3m", "property": "plasma frequency and Fermi velocity", "method": {"name": "r²SCAN", "program": "The DFT code and BoltzTraP2 26.3.1", "known_error": "In our tests on 28 metals, its plasma frequencies missed the measured ones by 13% in the median and were mostly too high, most of all in the magnets Fe and FeSn, at 1.7 and 2.6 times the measured."}, "notes": ["BoltzTraP2 interpolated the bands from 169 irreducible k-points. The sums over the Fermi surface are at 300 K, without spin–orbit coupling. The plasma frequency is Drude's, unscreened. All electrons are taken to have one mean free path λ, which isn't calculated. Correlations that make electrons heavier are left out."], "structure": {"cell": {"a": 4.542, "c": 22.038}, "sites": [["Mg", "3a", 0, 0, 0], ["Mg", "3a", 0, 0, 0.4896], ["Pd", "3a", 0, 0, 0.1221], ["Pd", "3a", 0, 0, 0.6198], ["Pd", "3a", 0, 0, 0.8716], ["Sb", "3a", 0, 0, 0.2485], ["Sb", "3a", 0, 0, 0.7434]], "relaxed_in": "r²SCAN", "starting_structure": "a calculated one from the Open Quantum Materials Database"}, "values": {"plasma_frequency_eV": 5.23, "rms_fermi_velocity_1e5_m_per_s": 7.12, "resistivity_times_mean_free_path_1e-16_ohm_m2": 13.1, "lowest_plasma_frequency_eV": 5.15, "highest_plasma_frequency_eV": 5.27, "resistivity_times_mean_free_path_along_best_axis_1e-16_ohm_m2": 12.8, "resistivity_times_mean_free_path_along_worst_axis_1e-16_ohm_m2": 14.0}, "ground_state": {"method": "r²SCAN", "program": "dft", "energy_above_hull_meV_per_atom": 27, "magnetic_order": "none"}, "notes_on_the_results": {"notes": ["The plasma frequency is 5.27 eV in the ab plane and 5.15 along c, with a root mean square of 5.23. On their own k-mesh, these sums have 0.39 states per eV and atom at the Fermi level.", "The resistivity times λ is 12.8 × 10⁻¹⁶ Ω m² in the ab plane and 14.0 along c, with a harmonic mean of 13.1."]}, "run_times": {"this_property": ["r²SCAN single point with band energies, 2 runs (7 atoms, 392 k-points): 17 s (bands at 58 k-points) and 29 s (bands at 169 k-points) on 4 vCPUs (AMD EPYC).", "r²SCAN single point with band energies (7 atoms, 392 k-points, bands at 320 k-points): 20 s on 16 vCPUs (AMD EPYC).", "BoltzTraP2, band interpolation and Boltzmann transport, 2 runs (7 atoms, 5 bands): 12 s (58 irreducible k-points) and 12 s (169 irreducible k-points) on 4 vCPUs (AMD EPYC).", "Together these used 10 vCPU-minutes."]}}